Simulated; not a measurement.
{"step": "Mo(cyclo[CCHCHCHCH])(Cp)* → Mo(Cp)* + cyclo[CCHCHCHCH]*", "abbreviations": {"Cp": "cyclopentadienyl, C5H5"}, "face": "Mo₃Si(110)", "about": "Part of a network of reactions for the thermal atomic layer deposition of Mo3Si on itself. The slab was cut from the crystal at rev-vdW-DF2's lattice (a = 4.891 Å), and is 6.7 Å thick, with its lowest 44% of atoms held and Si outermost. In rev-vdW-DF2 it had the lowest surface energy of 15 endings of 5 low-index faces that aren't polar, each in its smallest cell, at chemical potentials midway between those of the film's equilibria with its two neighbouring solids. In rev-vdW-DF2's tests of this slab with Cl, CO and an adatom, a finer k-mesh than the energies' moved an energy of adsorption by up to 0.008 eV (0.5%), a wider cell (where the site was the same) by 0.005 eV (0.3%), and more held layers by 0.05 eV (3.1%), where the percentages are of those energies' mean size.", "method": "Plane-wave PAW DFT in our DFT code. rev-vdW-DF2 made the structures and vibrations, from starts that learned potentials proposed, and r²SCAN+rVV10, optB88-vdW and RPBE are single points on those structures. optB88-vdW is close kin to rev-vdW-DF2, so their agreement shows little, and RPBE has no dispersion, so it binds large fragments too weakly. A star marks what is adsorbed. Each fragment is alone in its cell on a clean face, where a film that grows is crowded and rough. Energies are electronic, with no zero-point energy unless they say so. The slab is Mo72Si36, with its lowest 48 atoms held, in a cell of 2.03 nm² by 25 Å, with a dipole correction. Its k-mesh is 2×2 shifted for structures and 2×2 shifted for energies, which are extrapolated from a Gaussian smearing of 0.2 eV. Each energy had a search for lower electronic states. rev-vdW-DF2's also tested for a magnet, and the other methods have spin only where it found one. Wavenumbers are with the slab held still, so by the reduced mass the stretch of a bond to one of its atoms is too low, by up to about half where that atom is much the lighter. Reactants and products are each at their lowest found, and apart, from runs that aren't among those timed here. Atoms count as bonded within 1.22 times the sum of their covalent radii plus 0.1 Å, and hollows of different stacking aren't told apart.", "search": "The learned potential PET-MAD began 32 scans, and refined the lowest, which it also tried at 24 other places. Another learned potential climbed from 32 copies of the lowest tops. DFT tried 4 of the lowest paths, and a lower one may exist. Moves between sites and conformers are taken to be faster than the step. One calculator jumped between all these structures, which is the likely cause of any warning on its trajectory's energy.", "known_errors": ["Against 15 barriers of small molecules on Ru, Rh, Ir and NiAl, derived from measurements (three are those of functionals that match molecular beams, one of them RPBE), the mean absolute error was 0.41 eV (46% of the mean size) in rev-vdW-DF2, 0.50 (55%) in r²SCAN+rVV10, 0.35 (39%) in optB88-vdW and 0.16 (18%) in RPBE. On average rev-vdW-DF2 put the 7 from the gas 0.56 eV (77%) too low, the 5 splittings on the surface 0.29 eV (31%) too low and the 3 recombinations 0.28 eV (22%) too high. In rev-vdW-DF2, 29 differences between them of over 0.2 eV (0.87 on average) were 58% off, and 86% had the right sign. So rev-vdW-DF2 missed our pass mark (0.2 eV and 25%, with differences under 50% off and 85% right in sign). RPBE met it. Trends between faces are barely tested. No measured case had a halogen, a precursor or a large ligand, or was on Mo or a silicide.", "In all 26 whole reactions that were checked against tabulated enthalpies (of metal halides, carbonyls and RuO₄), all four methods put the way from the gaseous precursor to the film too far uphill, by a mean 1.6 to 1.9 eV a molecule (47% to 57% of the mean size). Their spread doesn't show this error, and how it's shared among the steps is unknown.", "A random 162 steps were searched again on PET-MAD alone, about three times as hard and from another seed. In rev-vdW-DF2 its top was over 0.1 eV lower (about 14% of a typical barrier) in 24, and that much higher in 11. Only 10 of the lower ones were converged saddles that lead to the products, and those were at most 0.5 eV lower.", "As a test of the program alone, VASP made r²SCAN+rVV10 single points on the same structures for 1099 steps of smaller fragments without spin. Its barriers differed from our DFT code's by a mean 0.004 eV (0.6% of their mean size), and by at most 0.03."], "outcome": "The top is a saddle that was converged on DFT's forces, with a negative curvature along its mode. DFT relaxations from its two sides gave the structures before and after it. Those could stop at 0.05 eV/Å, so either may be a shelf and no true minimum.", "top_above_the_reactants_eV": {"rev-vdW-DF2": 0.96, "r²SCAN+rVV10": 1.04, "optB88-vdW": 0.92, "RPBE": 0.82, "range": "0.22 eV, 24% of their mean size (0.12 eV without RPBE)"}, "reaction_energy_eV": {"rev-vdW-DF2": -0.24, "r²SCAN+rVV10": -0.18, "optB88-vdW": -0.22, "RPBE": -0.36, "range": "0.18 eV, 72% of their mean size (0.06 eV without RPBE)", "signs": "agree"}, "rates": {"about": "By transition-state theory, at kT/h over the highest in free energy of the top and the two sides, with no tunnelling, diffusion or count of equivalent paths. Where two fragments meet, a constant is per site, and is to be multiplied by both coverages. The adsorbate's atoms vibrate harmonically on a rigid slab, with imaginary modes and those under 50 cm⁻¹ raised to that, which understates the entropy of what is loosely bound.", "°C": [200, 300, 400], "forward": {"rev-vdW-DF2_zero_point_change_to_the_top_eV": -0.03, "rev-vdW-DF2_prefactor_over_the_top_at_300_°C_per_s": "1.2e+13", "log10_rate_constant_per_s": {"rev-vdW-DF2": [3.1, 4.9, 6.1], "r²SCAN+rVV10": [2.3, 4.2, 5.6], "optB88-vdW": [3.6, 5.3, 6.4], "RPBE": [4.7, 6.2, 7.2], "range": [2.4, 2.0, 1.6], "range_without_RPBE": [1.3, 1.1, 0.8]}}, "backward": {"rev-vdW-DF2_zero_point_change_to_the_top_eV": 0.0, "rev-vdW-DF2_prefactor_over_the_top_at_300_°C_per_s": "2.8e+12", "log10_rate_constant_per_s": {"rev-vdW-DF2": [-0.4, 1.8, 3.4], "r²SCAN+rVV10": [-0.5, 1.7, 3.3], "optB88-vdW": [0.3, 2.4, 3.9], "RPBE": [-0.2, 2.0, 3.6], "range": [0.8, 0.7, 0.6], "range_without_RPBE": [0.8, 0.7, 0.6]}}}, "in_rev-vdW-DF2": {"apart": {"Mo(cyclo[CCHCHCHCH])(Cp)*": "Mo to 2 Mo and 2 Si; C to 1 Mo; C to 1 Si", "Mo(Cp)*": "Mo to 3 Mo and 3 Si", "cyclo[CCHCHCHCH]*": "C to 1 Mo and 1 Si; C to 1 Mo (×2)"}, "along_the_path": {"before": {"eV_against_the_top_on_the_structures_mesh": -0.95, "parting_Mo1–C12_Å": 2.13, "bonded": "Mo to 2 Mo and 2 Si; C to 1 Mo; C to 1 Si"}, "top": {"eV_against_the_top_on_the_structures_mesh": 0.0, "parting_Mo1–C12_Å": 3.33, "bonded": "Mo to 3 Mo and 2 Si; C to 1 Mo; C to 1 Si"}, "after": {"eV_against_the_top_on_the_structures_mesh": -0.69, "parting_Mo1–C12_Å": 5.0, "bonded": "Mo to 3 Mo and 3 Si; C to 2 Mo and 1 Si; C to 1 Mo; C to 1 Si"}}, "at_the_top": {"bonds_to_the_slab_Å": {"Mo1–Si(s)": [2.5, 2.5], "Mo1–Mo(s)": [2.73, 2.76, 3.22], "C12–Mo(s)": [2.14], "C19–Si(s)": [2.01]}, "own_bonds_Å": {"Mo1–C2": 2.34, "Mo1–C4": 2.36, "C2–C4": 1.43, "Mo1–C6": 2.35, "C4–C6": 1.42, "Mo1–C8": 2.32, "C6–C8": 1.43, "Mo1–C10": 2.32, "C2–C10": 1.43, "C8–C10": 1.43, "C12–C13": 1.41, "C13–C15": 1.42, "C15–C17": 1.39, "C12–C19": 1.51, "C17–C19": 1.45}, "bader_charge_e": -0.56, "bader_charges_e": {"Mo1": 0.64, "C2": -0.12, "C4": -0.12, "C6": -0.12, "C8": -0.13, "C10": -0.14, "C12": -0.4, "C13": -0.05, "C15": -0.04, "C17": -0.06, "C19": -0.51}, "work_function_eV": {"clean": 4.7, "with_it": 4.3}, "d_band_centre_of_the_bonded_atoms_when_clean_eV": -0.34, "largest_move_of_a_slab_atom_Å": 0.21, "wavenumbers_cm-1": "69i 63 71 73 81 107 129 152 179 199 205 321 336 342 361 562 579 584 614 735 791 792 805 809 813 815 816 819 822 876 897 907 945 988 993 1011 1043 1045 1048 1082 1100 1160 1215 1240 1288 1341 1347 1372 1403 1405 1447 3004 3089 3104 3123 3125 3135 3144 3148 3156", "structure_Å": "Mo1 0.00 0.00 1.05; C2 1.20 -0.10 3.05; H3 2.16 -0.61 3.15; C4 -0.08 -0.67 3.31; H5 -0.27 -1.70 3.59; C6 -1.07 0.34 3.12; H7 -2.14 0.21 3.25; C8 -0.40 1.54 2.74; H9 -0.88 2.49 2.53; C10 1.01 1.27 2.70; H11 1.80 2.00 2.52; C12 -1.46 -2.95 1.55; C13 -2.36 -3.20 2.60; H14 -3.39 -2.83 2.63; C15 -1.80 -4.08 3.56; H16 -2.30 -4.44 4.46; C17 -0.52 -4.44 3.15; H18 0.18 -5.07 3.69; C19 -0.25 -3.78 1.89; H20 0.75 -3.38 1.70; Mo(s) -0.14 -0.61 -1.60; Mo(s) -0.96 1.71 -1.50; Mo(s) 1.78 1.37 -0.56; Si(s) 1.98 -1.19 0.09; Si(s) -2.31 0.01 0.09; Mo(s) -1.91 -2.53 -0.50; Si(s) -0.53 -4.71 0.13"}}, "notes": ["Whatever has over nine atoms other than H is in a wider cell than the rest. Each energy is taken against its own cell's clean slab."], "run_times": ["a search for a fragment's poses with the learned potential PET-MAD (128 atoms): 2,462 s on 16 vCPUs (Intel Xeon).", "a search for a step's saddles with the learned potential PET-MAD (128 atoms): 1,724 s on 16 vCPUs (AMD EPYC).", "rev-vdW-DF2 search for a saddle and its ends in our DFT code, with the learned potential PET-MAD choosing the steps, 2 runs (128 atoms): 1,022 to 2,151 s each on 16 vCPUs (AMD EPYC).", "rev-vdW-DF2 relaxation of a slab in our DFT code (108 atoms): 55 s on 16 vCPUs (AMD EPYC).", "rev-vdW-DF2 single point on a slab in our DFT code, with a search for lower electronic states, 3 runs (108 to 128 atoms): 33 to 323 s each on 16 vCPUs (AMD EPYC).", "r²SCAN+rVV10 single point on a slab in our DFT code, with a search for lower electronic states, 2 runs (108 to 128 atoms): 122 to 191 s each on 16 vCPUs (AMD EPYC).", "optB88-vdW single point on a slab in our DFT code, with a search for lower electronic states, 2 runs (108 to 128 atoms): 48 to 84 s each on 16 vCPUs (AMD EPYC).", "RPBE single point on a slab in our DFT code, with a search for lower electronic states, 2 runs (108 to 128 atoms): 31 to 192 s each on 16 vCPUs (AMD EPYC, Intel Xeon).", "searches for saddles and their ends with a learned potential, and not DFT (128 atoms): 37 s on one shared H100.", "rev-vdW-DF2 force constants of an adsorbate by finite differences in our DFT code, 4 runs (128 atoms): 1,147 to 4,479 s each on 16 vCPUs (AMD EPYC, Intel Xeon)."]}